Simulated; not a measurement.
{"formula": "V2Si", "space_group": "Pnma", "property": "Bader charges", "method": {"name": "r²SCAN, with Bader's analysis of the density", "program": "our DFT code", "known_error": "In our tests on over 100 crystals, our DFT code's and VASP's mean charges of an element differed by 0.01 e in the median, and by about 0.3 e at most, in perchlorates, where our DFT code's match a calculation with all the electrons."}, "notes": ["Sites are numbered by element in the order of the structure's list, and are given only where an element's atoms differ by 0.05 e or more.", "A Bader charge is not an oxidation state: in a salt it's usually smaller, and in an alloy it also counts how the atoms share the space.", "Our own script averages the atoms' charges, and gives any maximum of the density on a bond between two like atoms of a non-metal or metalloid to those atoms.", "Electrons between the atoms, as in an electride, count as an atom's unless the density has a maximum there."], "caution": "The crystal's structure or ground state is in some doubt; see the notes after the results.", "structure": {"cell": {"a": 6.313, "b": 3.231, "c": 7.825}, "sites": [["V", "4c", 0.0537, 0.25, 0.1751], ["V", "4c", 0.1315, 0.25, 0.5657], ["Si", "4c", 0.2409, 0.25, 0.864]], "relaxed_in": "r²SCAN", "starting_structure": "a calculated one from the Alexandria database"}, "values": {"mean_charges_e": {"V": 0.73, "Si": -1.46}, "charges_of_unlike_sites_e": {"V1": 0.84, "V2": 0.62}, "mean_basin_volumes_Å3": {"V": 11.1, "Si": 17.7}}, "ground_state": {"method": "r²SCAN", "program": "our DFT code", "energy_above_hull_meV_per_atom": 40, "magnetic_order": "antiferromagnetic"}, "notes_on_the_results": {"notes": ["The remaining notes are on the crystal's structure and ground state.", "DFT often gives a metal weak moments that the real one lacks, so this one's may not be real."]}, "run_times": {"this_property": ["Our DFT code, r²SCAN single point with Bader charges (12 atoms, 600 k-points, spin-polarised): 72 s on 16 vCPUs (AMD EPYC)."]}}